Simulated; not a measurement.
{"title": "A matched pair for the selective deposition of Ru: Ru(dmbd)(CO)₃, with aniline as the inhibitor, on Cu(111) and on SiOCH", "precursor": "Ru(dmbd)(CO)₃ [tricarbonyl(2,3-dimethylbutadiene)ruthenium]", "inhibitor": "aniline", "co-reactant": "H₂ [hydrogen]", "series": ["Selective deposition: each precursor, after aniline, on two surfaces. The first is bare Cu(111), and the second is methylated amorphous SiO₂ (a model of SiOCH), with 2.8 Si–CH₃ and 1.4 OH per nm²", "Selective deposition: Ru(dmbd)(CO)₃ [tricarbonyl(2,3-dimethylbutadiene)ruthenium], after each inhibitor, on two surfaces. The first is bare Cu(111), and the second is methylated amorphous SiO₂ (a model of SiOCH), with 2.8 Si–CH₃ and 1.4 OH per nm²"], "method": "Plane-wave PAW DFT, on periodic slabs. Learned potentials quenched any glass and proposed the poses and paths, and r²SCAN+rVV10 refined the lowest, so it gives the structures, bond lengths and charges. The other functionals' energies are single points on those structures, with hybrids only where the slab has a gap. A lower pose or path may exist, and only a few sorts of first reaction were searched. On a layer those were up to three sorts at what is left of the surface, and one attack on the inhibitor.", "known_errors": "Such calculations failed our test of whether they predict a measured selectivity. A kinetic rule, which we fixed beforehand, turned their energies into a call of growth on one surface, on the other, or with no selectivity. It was right for 22 of 50 published cases (44%), where always saying “no selectivity” is right for 25. Of the 25 selective cases it got 6 and had 3 backwards, and it called 9 of the other 25 selective. Where all the functionals agreed it was right for 19 of 38. On 24 further cases it got 11, as does that same guess. This tests the slabs, the energies and that rule together, and says nothing of any one energy's accuracy. The simpler comparisons of rates that are given here weren't tested themselves, and neither they nor the methods' agreement should be read as a forecast of whether or where a film grows. Each surface is one small, ideal patch, which is taken to stay as it is. A rate is that of the most reactive site that was found, however scarce, so a face with few such sites can seem as reactive as one with many. Steps, grain boundaries, dirt, later reactions, the precursor's decomposition in the gas and the growth of nuclei are left out, so a ratio of first steps' rates isn't a film's selectivity. This method's transition states missed our check against measurements: r²SCAN+rVV10 put 18 of 19, mostly of small molecules on silicon and metals, lower against the gas than experiments do, and was off by 0.38 eV on average (76% of their mean size, or 3.7 decades in a rate at 250 °C), and rev-vdW-DF2 by 0.30 eV (59%). A second check judged r²SCAN+rVV10's mean errors by pass marks that we fixed beforehand. Its measurements are mostly of small molecules, and its desorptions mostly of weakly bound ones, near 200 K. The 55 free-energy barriers to desorption from metals were 22% off, mostly too high, which passes, but is no better than guessing one value for all (rev-vdW-DF2 was 30% off, mostly too low, and misses). Without Au and Ag r²SCAN+rVV10's error is 32%, which would miss. The 31 on bare oxides and graphite were 18% off, which passes (rev-vdW-DF2 was 29% off, and misses). The 20 prefactors of desorption were 1.5 decades off, mostly too high, which only just passes, but is no better than guessing one value for all. The 16 free-energy barriers to a first reaction on metals were 26% off, mostly too low, which misses (rev-vdW-DF2 was 26% off, mostly too low, and misses). The 14 free-energy barriers to a layer's decomposition on metals were 51% off, mostly too high, which misses, and is no better than guessing one value for all (rev-vdW-DF2 was 50% off, and misses). The worst was four times too high, in a perfect layer that left its fragments no free site, and 3 more layers gave no value. The 10 chances that a precursor reacts at a collision were 4.2 decades off, too high in 8, which misses, and is no better than guessing one value for all (rev-vdW-DF2 was 4.0 decades off, too high in 8, and misses). About half of those references are our estimates from the dose that saturates a face, whereas the calculation is for its best site. The 12 chances that H₂ or CH₄ reacts at a collision with a metal were 1.6 decades off, too high in 12, which passes (rev-vdW-DF2 was 1.0 decades off, too high in 10, and passes). The 43 full layers' densities were 27% off, which misses. On metals the outcome was right for 42 of 43 molecules that react on heating, and 18 of 27 that leave whole, which misses. Another 5 of its slowest cases hadn't ended. No rate was checked for a precursor of Mo, Ru or Hf, on a native oxide, or for any precursor on a layer. The SiOCH slab may not be in its lowest form. ", "definitions": "Energies are electronic ones, in eV, with no zero-point term. A binding energy, a top and a reaction energy count from the surface and the molecule apart, and are negative where they lie lower. A reaction's top is its highest saddle, or what stands in for one, and its products may lie higher still. Its barrier is that top above the whole molecule's bound state, as it's given. No barrier was searched between that state and the gas or a path's start, so the desorption barrier is taken as the binding's size. A reaction's values are those of the site where its path was followed, and its product may lie lower at another. A table of the fastest reaction's rates takes each method's own fastest at each temperature. But on a layer each reaction's way in from the gas was followed too, and gives the top where it's the harder step. A layer's loss counts from the intact layer, with any co-reactant apart. It's that of one of the better-held molecules, so a weaker one may go sooner, and the last ones later. A method that has no value for it is given r²SCAN+rVV10's in the fates. Those and the uptakes are a freshly dosed layer's, before any co-reactant. A star marks what is bound to the surface, and ·H a molecule or ligand that has taken up a hydrogen.", "rates": {"about": "Rates are by transition-state theory, from each named method's energies on r²SCAN+rVV10's structures, with a value for each temperature. The spread is the range of the methods' logarithms. rev-vdW-DF2 and optB88-vdW are close kin, so their agreement shows little. Gases are ideal, with their translation, rigid rotation, symmetry number and spin. Calculated vibrations are r²SCAN+rVV10's harmonic ones, of the whole molecule and of the surface's light atoms that it engages. A small imaginary one counts as real, and any under 50 cm⁻¹ is raised to that. Estimated vibrations come from a rule of ours, which turns a gas's rigid motions into soft vibrations and is fitted to calculated ones, so their prefactors are only typical ones. On 919 calculated states, most of them outside that fit, it misses the free energy's thermal part by 12% on average (about 13-fold in a rate at 280 °C), and by far more with bulky ligands, so it's shifted to match a like calculated state where there is one. Every site is taken to cover 0.2 nm², to match the calculated one, to ignore its neighbours and to trap each molecule that strikes it while it's empty. Desorption follows from that by detailed balance. “At once” marks a constant over kT/h, about 10¹³ s⁻¹, where this theory fails and no spread is given. A reaction's rate is how fast an unreacted site is converted for good, if that were its only reaction. A product can fall back until its by-product leaves, or until a further step uses it up, which is assumed to take a second. Only the time that a site spends unreacted is counted, so a rate can exceed that step's. A layer's group that leaves as a molecule counts as lost only once it's in the gas. An H atom that splits off an arriving molecule on a metal is assumed not to return. The rate includes the wait for a molecule, so it can't exceed the collisions, and methods that all reach that limit may still differ on the barrier. Tunnelling, other conformers and a weakly bound molecule's free gliding are left out, so the spread isn't the whole error. These are single steps on an ideal face, and not rates of growth.", "celsius": [150, 250, 350], "pressures_Pa": {"precursor": 10, "inhibitor": 100, "co-reactant": 100}}, "surfaces": {"Cu(111)": {"is": "bare Cu(111)", "work_function_eV": {"r²SCAN+rVV10": 4.93}}, "SiOCH": {"is": "methylated amorphous SiO₂ (a model of SiOCH), with 2.8 Si–CH₃ and 1.4 OH per nm²", "note": "This is one patch of 1.5 nm² of one glass, whose sites differ from each other and from other patches'. It has strained small rings, and hollows about 5 Å deep. Its methyls are all on top, where a real low-k film also has them inside, and often pores.", "slab's_band_edges_from_the_vacuum_eV": {"r²SCAN+rVV10": {"highest_filled": -7.73, "lowest_empty": -1.43}, "HSE06-D3(BJ)": {"highest_filled": -8.57, "lowest_empty": -1.24}}}}, "precursor_on_the_clean_surfaces": {"SiOCH": {"cell": "1.45 nm², 109 atoms before the gas, 1×1 k-points and 540 eV", "whole_molecule": {"held_by": "1 hydrogen bond between its O and the face's H", "shortest_distances_Å": {"its O to the face's H": 2.14}, "bader_charge_of_the_bound_molecule_e": 0.0, "binding_energy_eV": {"r²SCAN+rVV10": -0.69, "rev-vdW-DF2": -0.59, "optB88-vdW": -0.89, "HSE06-D3(BJ)": -0.77, "ωB97M-V": -0.72, "spread": "0.30 eV (43%)"}, "vibrations": "calculated", "desorption": {"log10_rate_constant_per_second": {"r²SCAN+rVV10": [11.8, "at once", "at once"], "rev-vdW-DF2": [12.9, "at once", "at once"], "optB88-vdW": [9.3, 11.1, 12.3], "HSE06-D3(BJ)": [10.8, 12.3, "at once"], "ωB97M-V": [11.3, 12.7, "at once"], "spread": [3.6, null, null]}}}, "fastest_reaction_by_r²SCAN+rVV10_at_250_C": {"equation": "O–H* + Ru(dmbd)(CO)₃ → O–Ru(CO)₃(dmbd·H)*", "doubts": ["Some of these results are doubtful; see the notes after them."], "sort": "addition of the face's O–H to its dmbd ligand and its Ru", "lengths_at_its_top_Å": {"O–H, parting": 1.56, "H–C, forming": 1.22, "Ru–O, forming": 2.97}, "bader_charge_of_the_gas's_atoms_at_its_end_e": 0.7, "barrier_eV": {"r²SCAN+rVV10": 1.22, "rev-vdW-DF2": 1.19, "optB88-vdW": 1.19, "HSE06-D3(BJ)": 1.28, "ωB97M-V": 1.23, "spread": "0.09 eV (7%)"}, "top_eV": {"r²SCAN+rVV10": 0.53, "rev-vdW-DF2": 0.6, "optB88-vdW": 0.3, "HSE06-D3(BJ)": 0.51, "ωB97M-V": 0.5, "spread": "0.30 eV (57%)"}, "reaction_energy_eV": {"r²SCAN+rVV10": -0.7, "rev-vdW-DF2": -0.55, "optB88-vdW": -0.91, "HSE06-D3(BJ)": -0.66, "ωB97M-V": -0.73, "spread": "0.36 eV (51%)"}, "vibrations": "calculated", "log10_prefactor_per_second_at_250_C": 12.1, "notes_on_the_results": {"doubts": ["By r²SCAN+rVV10 at 250 °C its product mostly falls back, so its rate rests on the assumed further step, and would be higher if that is quicker.", "A path with a saddle 0.34 eV lower was passed over, for its poorer product or its other stages."]}}, "log10_rate_of_the_fastest_reaction_per_site_per_second": {"r²SCAN+rVV10": [-9.1, -9.5, -9.6], "rev-vdW-DF2": [-10.1, -10.9, -9.9], "optB88-vdW": [-6.3, -7.4, -7.6], "HSE06-D3(BJ)": [-9.0, -9.9, -9.7], "ωB97M-V": [-8.7, -9.1, -9.5], "spread": [3.8, 3.5, 2.3]}, "other_reactions": [{"equation": "Ru(dmbd)(CO)₃ → Ru(dmbd)(CO)₂* + CO", "r²SCAN+rVV10": {"top_eV": 0.94, "reaction_energy_with_the_by_product_in_the_gas_eV": 1.06}}]}, "Cu(111)": "It isn't given here."}, "inhibitor_on_the_clean_surfaces": {"Cu(111)": {"cell": "0.88 nm², 64 atoms before the gas, 4×4 k-points and 510 eV", "whole_molecule": {"held_by": "1 bond between its N and the face's Cu", "shortest_distances_Å": {"its N to the face's Cu": 2.21}, "bader_charge_of_the_bound_molecule_e": 0.06, "binding_energy_eV": {"r²SCAN+rVV10": -1.18, "rev-vdW-DF2": -0.86, "optB88-vdW": -0.96, "spread": "0.32 eV (27%)"}, "vibrations": "calculated", "desorption": {"log10_prefactor_per_second_at_250_C": 17.2, "log10_rate_constant_per_second": {"r²SCAN+rVV10": [4.3, 6.8, 8.4], "rev-vdW-DF2": [8.1, 9.8, 11.0], "optB88-vdW": [6.9, 8.9, 10.2], "spread": [3.8, 3.0, 2.6]}}}, "fastest_reaction_by_r²SCAN+rVV10_at_250_C": {"equation": "aniline → NHPh* + H*, by N–H scission", "doubts": ["Some of these results are doubtful; see the notes after them."], "sort": "scission of its N–H bond", "lengths_at_its_top_Å": {"N–H, parting": 1.62}, "bader_charge_of_the_gas's_atoms_at_its_end_e": -0.78, "barrier_eV": {"r²SCAN+rVV10": 1.25, "rev-vdW-DF2": 1.4, "optB88-vdW": 1.56, "spread": "0.31 eV (25%)"}, "top_eV": {"r²SCAN+rVV10": 0.07, "rev-vdW-DF2": 0.54, "optB88-vdW": 0.6, "spread": "0.53 eV"}, "vibrations": "calculated", "log10_prefactor_per_second_at_250_C": 12.5, "notes_on_the_results": {"doubts": ["By r²SCAN+rVV10 at 250 °C its H could return within a second, so its rate holds only if that H is carried off.", "Its reaction energy is that of a lower form of the product, to which no way was calculated."]}}, "log10_rate_of_the_fastest_reaction_per_site_per_second": {"r²SCAN+rVV10": [0.6, 1.4, 1.3], "rev-vdW-DF2": [-3.9, -3.1, -2.5], "optB88-vdW": [-4.7, -3.7, -3.0], "spread": [5.3, 5.1, 4.3]}, "other_reactions": [{"equation": "aniline → C₆H₆N* + H*, by C–H scission", "r²SCAN+rVV10": {"top_eV": 0.32}}]}, "SiOCH": {"cell": "1.45 nm², 109 atoms before the gas, 1×1 k-points and 540 eV", "whole_molecule": {"held_by": "1 hydrogen bond between its N and the face's H and 1 hydrogen bond between its H and the face's O", "shortest_distances_Å": {"its N to the face's H": 1.87, "its H to the face's O": 2.24}, "bader_charge_of_the_bound_molecule_e": 0.06, "binding_energy_eV": {"r²SCAN+rVV10": -0.93, "rev-vdW-DF2": -0.91, "optB88-vdW": -1.13, "HSE06-D3(BJ)": -1.05, "ωB97M-V": -0.98, "spread": "0.22 eV (24%)"}, "vibrations": "calculated", "desorption": {"log10_prefactor_per_second_at_250_C": 17.6, "log10_rate_constant_per_second": {"r²SCAN+rVV10": [7.8, 9.7, 10.9], "rev-vdW-DF2": [8.1, 9.9, 11.1], "optB88-vdW": [5.4, 7.8, 9.3], "HSE06-D3(BJ)": [6.3, 8.5, 9.9], "ωB97M-V": [7.2, 9.2, 10.5], "spread": [2.7, 2.1, 1.8]}}}, "fastest_reaction_by_r²SCAN+rVV10_at_250_C": {"equation": "aniline → NHPh* + H*, by N–H scission, opening one of the face's Si–O bonds", "doubts": ["Some of these results are doubtful; see the notes after them."], "sort": "scission of its N–H bond", "lengths_at_its_top_Å": {"N–H, parting": 1.48, "O–Si, parting": 1.95, "H–O, forming": 1.08, "N–Si, forming": 1.84}, "bader_charge_of_the_gas's_atoms_at_its_end_e": -0.11, "barrier_eV": {"r²SCAN+rVV10": 1.51, "rev-vdW-DF2": 1.56, "optB88-vdW": 1.6, "HSE06-D3(BJ)": 1.48, "ωB97M-V": 1.52, "spread": "0.12 eV (8%)"}, "top_eV": {"r²SCAN+rVV10": 0.58, "rev-vdW-DF2": 0.65, "optB88-vdW": 0.48, "HSE06-D3(BJ)": 0.43, "ωB97M-V": 0.53, "spread": "0.22 eV (38%)"}, "vibrations": "calculated", "log10_prefactor_per_second_at_250_C": 12.2, "notes_on_the_results": {"doubts": ["By r²SCAN+rVV10 at 250 °C its product mostly falls back, so its rate rests on the assumed further step, and would be higher if that is quicker."]}}, "log10_rate_of_the_fastest_reaction_per_site_per_second": {"r²SCAN+rVV10": [-7.3, -8.1, -7.2], "rev-vdW-DF2": [-9.6, -8.7, -7.4], "optB88-vdW": [-7.5, -7.0, -5.9], "HSE06-D3(BJ)": [-6.1, -7.3, -6.7], "ωB97M-V": [-6.7, -7.5, -7.1], "spread": [3.5, 1.7, 1.5]}, "other_reactions": [{"equation": "OH* + aniline → NHPh* + H₂O", "r²SCAN+rVV10": {"top_eV": 0.83, "reaction_energy_with_the_by_product_in_the_gas_eV": 0.24}}]}}, "inhibitor_layers": {"Cu(111)": {"form": "a layer of C₆H₆N from aniline, held by N–Cu bonds (aniline → C₆H₆N* + ½ H₂)", "height_Å": 6.4, "bonds_to_the_face": {"N–Cu": {"for_each_molecule": 2.0, "mean_Å": 2.04}}, "share_of_the_face_hidden_from_above": 1.0, "widest_opening_from_above_Å": 0.1, "widest_opening_with_one_missing_Å": 1.8, "energy_of_adding_the_first_eV": {"r²SCAN+rVV10": -0.46, "rev-vdW-DF2": -0.1, "optB88-vdW": -0.18, "spread": "0.36 eV (78%)"}, "notes_on_the_results": {"doubts": ["At 200 °C, with the inhibitor at 100 Pa and what it gives off at 0.1 Pa, this layer's free energy is about 1.2 eV a cell above that of the clean face, by r²SCAN+rVV10 and a lone molecule's thermal terms. So it would fill only with more of the inhibitor, or less of that gas."]}}, "SiOCH": {"form": "a layer of C₆H₆N and H from aniline, held by N–Si bonds, in which each molecule has opened one of the face's own bonds (aniline → C₆H₆N* + H*)", "doubts": ["Some of these results are doubtful; see the notes after them."], "height_Å": 5.3, "bonds_to_the_face": {"N–Si": {"for_each_molecule": 1.0, "mean_Å": 1.73}}, "hydrogen_bonds": {"the face's O–H to its N": {"for_each_molecule": 0.2, "mean_Å": 1.81}}, "share_of_the_face_hidden_from_above": 0.88, "widest_opening_from_above_Å": 2.2, "widest_opening_with_one_missing_Å": 3.1, "face's_protons_left_in_the_cell": {"O–H": 8}, "energy_of_adding_the_first_eV": {"r²SCAN+rVV10": -0.95, "rev-vdW-DF2": -0.88, "optB88-vdW": -1.04, "HSE06-D3(BJ)": -1.04, "ωB97M-V": -0.98, "spread": "0.16 eV (17%)"}, "notes_on_the_results": {"doubts": ["By r²SCAN+rVV10 this form wouldn't be taken up in 100 s at 100 Pa and then stay for a second, between 100 and 300 °C, so the layer may not form.", "Its first molecule's energy is -0.95 eV in r²SCAN+rVV10, where the separate calculation of its reactions on the clean face gave -0.54, at another site or in another pose or cell.", "The layer with a hole lies 0.5 eV above the best packing of as many molecules, and one of its face's atoms is 3.3 Å from its place on the clean face. So the hole may be more reactive than a site that was never filled."]}}}, "precursor_on_a_full_layer": {"Cu(111)": {"note": "These take the layer as given, though r²SCAN+rVV10 doesn't show it to stay at 350 °C.", "cell": "1.48 nm², with 212 atoms in the slab and its layer, 2×2 k-points and a cutoff of 540 eV", "whole_molecule": {"held_by": "no bond or hydrogen bond, going by distances", "shortest_distances_Å": {"its O to an inhibitor's H": 2.48}, "height_of_its_Ru_above_the_undisturbed_layer's_highest_heavy_atom_Å": 4.4, "bader_charge_of_the_bound_molecule_e": -0.01, "binding_energy_eV": {"r²SCAN+rVV10": -0.48, "rev-vdW-DF2": -0.42, "optB88-vdW": -0.63, "spread": "0.21 eV (44%)"}, "vibrations": "estimated", "desorption": {"log10_rate_constant_per_second": {"r²SCAN+rVV10": ["at once", "at once", "at once"], "rev-vdW-DF2": ["at once", "at once", "at once"], "optB88-vdW": [12.3, "at once", "at once"]}}}, "reactions": "No attack on the inhibitor was searched, since none of the usual sorts suits it and this precursor. The products of scission of its Ru–CO bond didn't keep their bonds as DFT relaxed them. The products of scission of its Ru–dmbd bond didn't keep their bonds as DFT relaxed them."}, "SiOCH": "It wasn't calculated, since this layer isn't shown to stay at any of these temperatures, by any of the methods."}, "precursor_on_a_layer_with_one_molecule_missing": {"Cu(111)": {"note": "These take the layer as given, though r²SCAN+rVV10 doesn't show it to stay at 350 °C.", "cell": "1.48 nm², with 199 atoms in the slab and its layer, 2×2 k-points and a cutoff of 540 eV", "whole_molecule": {"held_by": "no bond or hydrogen bond, going by distances", "shortest_distances_Å": {"its C to an inhibitor's H": 2.65}, "height_of_its_Ru_above_the_undisturbed_layer's_highest_heavy_atom_Å": 3.6, "bader_charge_of_the_bound_molecule_e": -0.02, "binding_energy_eV": {"r²SCAN+rVV10": -0.51, "rev-vdW-DF2": -0.44, "optB88-vdW": -0.67, "spread": "0.23 eV (45%)"}, "vibrations": "estimated", "desorption": {"log10_rate_constant_per_second": {"r²SCAN+rVV10": ["at once", "at once", "at once"], "rev-vdW-DF2": ["at once", "at once", "at once"], "optB88-vdW": [11.8, "at once", "at once"]}}}, "reactions": "No attack on the inhibitor was searched, since none of the usual sorts suits it and this precursor. The products of scission of its Ru–CO bond didn't keep their bonds as DFT relaxed them. The products of scission of its Ru–dmbd bond didn't keep their bonds as DFT relaxed them."}, "SiOCH": "It wasn't calculated, since this layer isn't shown to stay at any of these temperatures, by any of the methods."}, "comparison": {"about": "These are calculated steps on ideal slabs, and no forecast of whether or where a film grows, even where the methods agree. A rule that we built on such steps called 22 of 50 published cases of selective deposition rightly (44%), where always saying “no selectivity” gets 25. What follows comes from the same states as the rates above. The precursor's uptake is how often an empty site gains it for at least a second. Where the bound molecule stays that long, every collision is assumed to count, less any that a calculated saddle before that state turns back. Otherwise it's the collisions times the chance of its likeliest reaction that leaves its central atom there. It has a range where a product can fall back or carry that atom off, or where the whole molecule, if it ignored its neighbours, would fill most sites but leaves within a second, as the further step that uses that state up takes a second or no time. Where r²SCAN+rVV10 has a by-product leave within that second, its calculated exit is the further step, and gives no range. By our own criterion the inhibitor stays where a lone molecule takes the layer's form within 100 s at 100 Pa, and then can't return to the gas within a second. A form that loses an H to a metal, or an acidic one to a bare metallic nitride's N or a metal's adsorbed O (whose hop to the metal is assumed), stays instead unless it's over 0.2 eV uphill in free energy, with that H adsorbed or gone as H₂ at 0.1 Pa, and always where we lack the H's energy. The layer is then taken to be complete, unless heat removes one of its molecules, or takes one over the top of a scission on a metal (other than a β hydrogen's), within a second, which may only thin it, and the precursor then has no rate. Nor has it where a form that wouldn't last crosses such a top, or loses one of two fragments other than H, sooner than it returns to the gas. Otherwise, where no form stays the surface is taken to be clean, though a few molecules may still break there, and where only another form does, whose layer wasn't calculated, the precursor has no rate. A layer is full by our own cut-off on what a further molecule gains, and a missing molecule's site is as it was before the inhibitor came. Further bonds, cross-links and reactions of a molecule's leftover ligands are left out, and only a few sorts of loss were searched. A form that has given off a by-product is assumed not to return, though on a hydroxylated oxide it might, by taking a neighbouring OH's proton.", "the_inhibitor's_fate": {"Cu(111)": {"note": "These leave out its decomposition, which has no calculated rate.", "r²SCAN+rVV10": ["stays but may not fill its layer", "stays only if its by-product can't return", "doesn't stay"], "rev-vdW-DF2": ["doesn't stay", "doesn't stay", "doesn't stay"], "optB88-vdW": ["doesn't stay", "doesn't stay", "doesn't stay"]}, "SiOCH": {"r²SCAN+rVV10": ["doesn't stay by the paths that were found", "doesn't stay by the paths that were found", "doesn't stay"], "rev-vdW-DF2": ["doesn't stay by the paths that were found", "doesn't stay by the paths that were found", "doesn't stay"], "optB88-vdW": ["doesn't stay by the paths that were found", "doesn't stay by the paths that were found", "doesn't stay"], "HSE06-D3(BJ)": ["doesn't stay by the paths that were found", "doesn't stay by the paths that were found", "doesn't stay"], "ωB97M-V": ["doesn't stay by the paths that were found", "doesn't stay by the paths that were found", "doesn't stay"]}}, "at_250_C": {"the inhibitor": "By r²SCAN+rVV10, on Cu(111) the inhibitor stays only if its by-product can't return, and on SiOCH it doesn't stay by the paths that were found. On Cu(111) the layer's form lasts only if the H that it loses is carried off. On Cu(111) the full layer's free energy is about 1.7 eV a cell above that of the clean face, with its by-product at 0.1 Pa, so it may not fill. On Cu(111) no rate is given for the layer's loss by heat or H₂. By rev-vdW-DF2 and optB88-vdW, on Cu(111) it doesn't stay."}}}